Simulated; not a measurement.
{"formula": "K2TlCu2Cl6", "space_group": "C2/m", "property": "orbital make-up of the electronic states", "method": {"name": "r²SCAN+U+rVV10 (U = 3 eV on Cu), with Löwdin's projections of the states", "program": "our DFT code", "known_error": "In our tests on eleven compounds of Cr to Ni, VASP's U, which acts on other orbitals than our DFT code's, gave the d states 1 to 9 points more of the valence edge, in one made the lowest empty state another band's, and moved the d states' centre up by up to 0.4 eV and the anion's p down by up to 0.6 in the five where those were compared, while another choice of orbitals often changes a share by 10 to 60% of itself."}, "notes": ["Our DFT code projects the states on free atoms' orbitals, made orthogonal by Löwdin's method, and our own script averages over energy, so counts and shares are approximate.", "A shell's centre is the mean energy of the middle 80% of its filled states, over all its element's atoms, and its marks are the means around their 10% and 90% points. Its count includes its share of the bonds, so a formally empty shell has one too.", "Energies are from the Fermi level, and states are counted down to −12 eV, or −17 for K 3p, Tl 6s, Tl 6p and Cl 3p. A shell may have gaps between its marks, so its centre is a mean and needn't be a level. Weight in a distant band can pull a mark far out, and the centre too.", "The U lowers the filled states of the shell that it acts on and raises the empty ones, so these figures depend on its size.", "Densities of states are of both spins, and are converged to about 5%, except beside narrow peaks and in dips. Those at the Fermi level are averaged over about 0.1 eV, so beside a steep edge they take in its tail.", "The empty d shell of K isn't projected on, though those of Ca, Sr and Ba are. So the other atoms' figures take in part of that weight, and can read up to about a fifth higher than they would beside one of those three.", "The rest of the states lies in shells that aren't named, such as most elements' outer s, or in no orbital, as between the atoms. Most metals' empty p shells aren't projected on, so their neighbours' counts and shares take in part of that weight.", "These states are calculated without spin–orbit coupling, which would split Tl 6p.", "The remaining notes are on the crystal's structure and ground state.", "r²SCAN+U+rVV10 can choose the wrong magnetic order, or give one to a crystal that really has none."], "caution": "The crystal's structure or ground state is in some doubt; see the notes after the results.", "values": {"filled_shells": {"K 3p": {"electrons_per_atom": 6.0, "centre_eV": -12.77, "lower_mark_eV": -12.8, "upper_mark_eV": -12.7}, "Tl 6s": {"electrons_per_atom": 1.9, "centre_eV": -3.68, "lower_mark_eV": -5.4, "upper_mark_eV": -0.7}, "Tl 6p": {"electrons_per_atom": 0.8, "centre_eV": null, "lower_mark_eV": null, "upper_mark_eV": -1.6}, "Cu 3d": {"electrons_per_atom": 9.6, "centre_eV": -2.85, "lower_mark_eV": -4.3, "upper_mark_eV": -1.2}, "Cl 3p": {"electrons_per_atom": 5.6, "centre_eV": -2.68, "lower_mark_eV": -4.5, "upper_mark_eV": -1.2}}, "states_at_the_fermi_level_per_eV_per_atom": 0.5, "mean_states_per_eV_per_atom_in_ranges_from_the_fermi_level": {"−1.5 to 0 eV": 0.61, "−0.3 to 0 eV": 0.3, "0 to 0.3 eV": 0.3, "0 to 1.5 eV": 0.061}, "shares_at_the_fermi_level_percent": {"Cu 3d": 55, "Cl 3p": 41, "Tl 6s": 1, "the rest": 2}, "states_at_the_fermi_level_per_eV_per_atom_of_its_element": {"Tl 6s": 0.069, "Tl 6p": 0.018, "Cu 3d": 1.51, "Cl 3p": 0.37}}, "structure": {"cell": {"a": 12.401, "b": 6.992, "c": 7.818, "beta": 113.47}, "sites": [["K", "4i", 0.216, 0, 0.7036], ["Tl", "2a", 0, 0, 0], ["Cu", "4i", 0.4634, 0, 0.3056], ["Cl", "4i", 0.2748, 0, 0.1329], ["Cl", "8j", 0.082, 0.253, 0.3538]], "relaxed_in": "r²SCAN+U+rVV10 (U = 3 eV on Cu)", "starting_structure": "a calculated one from the Alexandria database"}, "ground_state": {"method": "r²SCAN+U+rVV10", "program": "our DFT code", "energy_above_hull_meV_per_atom": 95, "magnetic_order": "ferromagnetic", "kind_of_order_is_decided_in_this_method": false}, "notes_on_the_results": {"notes": ["Part of Tl 6p lies far down, among the s bands, which pull its lower mark down to −15.1 eV, and can pull its centre too, which comes out at −5.62 eV, so neither is given as a value.", "Within 1.5 eV of the Fermi level the density of states, per eV and atom and averaged over about 0.1 eV, is highest (1.69) at the lower end of that range. Within 1.5 eV of the Fermi level it is lowest (0.000) at the upper end of that range.", "The remaining notes are on the crystal's structure and ground state.", "The magnetic order is undecided, since the lowest states are too close to rank with confidence.", "The electrons with a U may settle in several states, and this is the lowest that a search found in this cell.", "The ground state's Fermi level lies about 0.3 eV below a gap of about 3.4 eV, with 1 hole between them for every 11 atoms.", "The crystal comes out as a metal with its U, which suits insulators: a U favours moments, and an order of charges or orbitals that would open a gap can be missed."]}, "run_times": {"this_property": ["Our DFT code, r²SCAN+U+rVV10 single point with density of states (11 atoms, 180 k-points, 1,296-point k-mesh for the density of states, spin-polarised): 3.0 min on 16 vCPUs (Intel Xeon)."]}}